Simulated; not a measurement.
{"material": "amorphous Sb₂₈Te₄₁S₃₁", "family": "selector and phase-change alloys", "design": {"base": "Te", "second": "S", "second_percent": 31, "third": "Sb", "third_percent": 28, "fourth": null, "fourth_percent": 0}, "nominal_atomic_percent": {"S": 31.0, "Sb": 28.0, "Te": 41.0}, "method": "One cell of this glass, which learned potentials quenched from the melt and DFT then relaxed. One cell's values scatter about the glass's. The melts were cooled under a load, which was chosen to bring six trial glasses near their measured densities. So fast a quench leaves more disorder than a real glass has, and the composition may really crystallise or unmix. The cells were relaxed in r²SCAN+rVV10 at one k-point, without spin, first by VASP and then more tightly by our DFT code, which moved this cell's atoms by up to 0.03 Å. The density, the neighbours, the spectrum and HSE06's levels are our DFT code's, of the cells as it left them. The moduli, the formation energy and any dielectric constant are VASP's, of the cells as VASP had left them. A cell counts as relaxed if no force is over 0.15 eV/Å. A learned potential proposes how the ions follow a strain or a field, and directions in which it slides are pinned. That can leave one cell's modulus a fifth too high. The moduli are Voigt's averages, an upper bound. Neighbours are counted within 0.4 Å of the sum of their covalent radii but not across four-membered rings, and their means are over the atoms. The mean bond length averages each kind of bond's median. The formation energy is from the elements' crystals and molecules, whose runs had their own cutoff and k-meshes, with no correction. The electrons' responses are plain r²SCAN's. The spectrum is our DFT code's, of independent electrons on a 2×2×2 mesh, with the empty bands raised by HSE06's shift. Tauc's line is fitted where α is 100,000 to 400,000 per cm. The index is at 1550 nm, from that spectrum alone. The index leaves out the defects' absorption, below the Tauc gap or under 0.25 eV in r²SCAN. From that cut up to the foot of the range of Tauc's fit, or to 0.2 eV above the cut if that is higher, ε₂ is capped by a curve of Tauc's form, (1 − cut/E)², which is scaled to meet the spectrum there, so that ε₂ falls to zero with no step. That shape is a choice. The cut, and the share of ε₂ that the cap keeps, are the whole glass's. A nearly gapless cell's index can be a fifth from the others'.", "check_against_measurements": {"summary": "Against measurements on chalcogenide films and glasses, this method's mean error, and its root-mean-square error in a change, were: density 3% low and 4% (32 cases, and 1 with no value); Young's modulus 14% low and 20% (32 cases); index 7% high and 11% (18 cases); dielectric constant κ 4% high and 24% (8 cases, and 2 with no value); Tauc gap 22% low and 29% (27 cases). Over amorphous materials of all sorts, they were 1% high and 2% for 50 bond lengths, and 1% high and 13% for 53 coordination numbers. Between like materials the Tauc gap did no better than predicting no change. There were too few cases to judge dielectric constant κ. No formation energy or thermal conductivity was compared. The check didn't have the cap on the spectrum, or our DFT code's relaxation, spectra and levels, so the errors with those are untested.", "properties": {"density": {"bar": "met", "least_change_taken_as_resolved": "10%"}, "Young's modulus": {"bar": "missed, with an error in a change of 20%, against a bar of 13% and 44% for predicting no change", "least_change_taken_as_resolved": "22%"}, "refractive index": {"bar": "missed, with an error in a change of 11%, against a bar of 3.5% and 22% for predicting no change", "least_change_taken_as_resolved": "13%"}, "mean bond length": {"bar": "missed, with an error in a change of 2.7% among films, against a bar of 2% and 22% for predicting no change", "least_change_taken_as_resolved": "4%"}, "mean coordination number": {"bar": "missed, with an error in a change of 13% (15% among films), against a bar of 10% and 69% for predicting no change", "least_change_taken_as_resolved": "17%"}}, "failed": {"Tauc gap, between like materials": "an error in a change of 29%, against a bar of 9% and 24% for predicting no change"}}, "atoms_in_the_cell": {"S": 31, "Sb": 28, "Te": 41}, "density_g_per_cm3": 4.994, "youngs_modulus_gpa": null, "mean_coordination": 2.34, "mean_bond_length_angstrom": 2.651, "formation_energy_ev_per_atom": -0.068, "refractive_index": 3.578, "tauc_gap_ev": 0.968, "bulk_modulus_gpa": null, "shear_modulus_gpa": null, "electronic_dielectric_constant": null, "hse06_gap_between_levels_at_gamma_ev": 0.46, "failures": [], "structure_from_the_learned_potential": {"cubic_cell_side_angstrom": 14.604, "positions_angstrom": {"S": [[11.52, 13.814, 1.166], [5.936, 2.158, 5.807], [6.099, 10.252, 13.183], [13.687, 13.999, 13.247], [0.811, 6.404, 1.879], [0.482, 2.448, 13.923], [4.972, 3.574, 10.34], [0.563, 7.034, 8.775], [7.345, 6.548, 9.521], [13.025, 11.414, 3.193], [6.081, 3.759, 2.388], [2.989, 3.178, 3.89], [4.239, 6.352, 8.183], [1.975, 3.562, 8.14], [6.334, 0.105, 8.493], [9.13, 10.951, 11.674], [5.414, 6.885, 0.648], [9.418, 0.142, 10.578], [9.711, 12.904, 4.223], [8.601, 3.411, 9.635], [1.589, 5.873, 5.457], [12.022, 7.927, 2.088], [4.776, 7.087, 11.715], [12.577, 4.665, 0.424], [10.031, 8.656, 9.103], [2.97, 9.059, 1.741], [11.748, 10.863, 6.423], [12.146, 12.866, 10.444], [3.585, 4.188, 13.988], [9.204, 1.447, 6.841], [9.075, 12.457, 7.772]], "Sb": [[3.694, 4.805, 6.071], [9.815, 6.243, 9.661], [11.396, 13.201, 12.904], [11.457, 2.452, 5.449], [6.538, 4.418, 8.576], [13.685, 0.242, 10.9], [3.951, 9.053, 12.993], [2.644, 11.228, 3.03], [14.578, 0.888, 6.705], [0.078, 4.808, 13.746], [7.215, 0.051, 6.207], [0.571, 8.907, 1.346], [7.713, 1.789, 11.196], [13.931, 11.485, 5.456], [4.226, 1.826, 13.059], [10.816, 10.649, 4.123], [13.169, 5.796, 2.562], [0.185, 5.08, 7.319], [5.665, 5.401, 13.332], [4.08, 5.176, 2.09], [4.958, 1.835, 3.544], [9.23, 13.384, 1.858], [10.669, 14.44, 8.117], [7.381, 9.2, 11.367], [3.033, 5.088, 9.878], [7.644, 12.942, 9.697], [11.141, 9.582, 11.362], [11.92, 1.708, 0.924]], "Te": [[2.033, 9.27, 7.283], [6.037, 10.314, 9.12], [11.969, 10.693, 14.162], [12.746, 7.893, 8.733], [4.796, 6.915, 4.362], [9.173, 2.715, 13.52], [0.765, 12.115, 1.003], [13.26, 4.773, 11.258], [4.125, 10.615, 6.023], [0.413, 8.186, 13.133], [11.995, 7.141, 6.149], [2.009, 14.041, 4.381], [11.581, 2.657, 11.704], [0.554, 10.529, 11.703], [3.0, 0.352, 9.512], [7.104, 8.313, 6.942], [12.296, 14.3, 5.482], [14.222, 2.944, 4.468], [9.104, 5.383, 1.3], [9.482, 10.671, 0.931], [6.639, 10.024, 2.69], [8.302, 7.377, 14.123], [5.137, 12.302, 2.102], [3.204, 0.234, 0.588], [14.331, 1.15, 2.418], [10.008, 2.415, 2.886], [7.013, 13.615, 13.626], [3.139, 10.218, 10.474], [0.412, 8.922, 5.052], [3.814, 13.342, 6.322], [10.677, 7.079, 12.657], [10.078, 5.233, 6.777], [1.614, 1.998, 11.685], [12.739, 2.324, 8.352], [7.695, 10.469, 5.251], [7.442, 6.055, 5.169], [4.918, 13.782, 11.585], [2.565, 12.697, 13.489], [6.777, 1.445, 0.253], [9.907, 7.183, 3.219], [0.837, 13.303, 9.178]]}}, "structure_relaxed_by_dft": {"cubic_cell_side_angstrom": 14.741, "positions_angstrom": {"S": [[12.042, 14.088, 1.365], [6.221, 2.156, 5.91], [6.233, 10.246, 13.415], [13.794, 14.26, 13.337], [0.822, 6.339, 1.901], [0.393, 2.513, 14.104], [5.007, 3.694, 10.395], [0.625, 7.236, 8.819], [7.412, 6.65, 9.602], [13.093, 11.443, 3.378], [6.118, 3.669, 2.502], [3.017, 3.139, 4.196], [4.262, 6.508, 8.345], [2.018, 3.667, 8.202], [6.193, 14.625, 8.63], [9.211, 10.971, 11.755], [5.426, 6.766, 0.667], [9.555, 0.155, 10.652], [9.797, 13.061, 4.234], [8.546, 3.436, 9.511], [1.636, 6.009, 5.576], [12.3, 7.956, 2.25], [4.872, 7.186, 11.845], [12.648, 5.016, 0.067], [10.136, 8.66, 9.091], [2.948, 9.048, 1.855], [11.629, 10.905, 6.538], [12.23, 12.839, 10.659], [3.636, 4.166, 13.899], [9.193, 1.17, 6.987], [8.887, 12.376, 7.925]], "Sb": [[3.712, 4.863, 6.15], [9.859, 6.243, 9.655], [11.572, 13.3, 13.057], [11.441, 2.413, 5.512], [6.458, 4.615, 8.596], [13.854, 0.025, 10.897], [4.067, 9.057, 13.263], [2.674, 11.157, 3.133], [0.214, 0.854, 6.477], [0.141, 4.932, 13.788], [7.195, 14.617, 6.358], [0.553, 8.793, 1.379], [7.729, 1.763, 11.018], [13.846, 11.554, 5.706], [4.226, 1.852, 13.077], [10.816, 10.74, 4.19], [13.256, 5.674, 2.382], [0.192, 5.183, 7.397], [5.75, 5.423, 13.383], [4.135, 5.099, 2.136], [5.008, 1.815, 3.786], [9.696, 13.651, 1.872], [10.571, 14.329, 8.324], [7.433, 9.202, 11.538], [3.036, 5.19, 9.961], [7.488, 12.84, 9.837], [11.186, 9.622, 11.284], [12.147, 1.827, 0.84]], "Te": [[2.104, 9.411, 7.408], [5.977, 10.308, 9.325], [12.181, 10.775, 14.21], [12.935, 7.97, 8.758], [4.78, 6.935, 4.291], [8.977, 2.682, 13.493], [0.723, 12.301, 1.328], [13.676, 5.024, 11.205], [4.125, 10.95, 6.23], [0.68, 8.28, 13.28], [12.286, 7.142, 6.173], [1.715, 14.205, 4.474], [11.861, 2.944, 11.226], [0.693, 10.843, 12.171], [2.943, 0.309, 9.532], [7.105, 8.39, 6.845], [12.519, 14.501, 5.557], [14.204, 3.081, 4.891], [9.25, 5.516, 1.258], [9.793, 10.899, 0.917], [6.772, 10.093, 2.666], [8.432, 7.478, 14.198], [5.14, 12.25, 2.129], [3.443, 0.499, 0.705], [0.019, 2.38, 1.877], [10.281, 2.579, 2.838], [7.014, 13.731, 13.52], [3.24, 10.369, 10.812], [0.39, 9.063, 5.254], [3.728, 13.683, 6.316], [10.784, 7.18, 12.707], [10.154, 5.386, 6.787], [1.74, 1.798, 11.569], [12.478, 2.117, 8.637], [7.729, 10.588, 5.234], [7.461, 6.198, 5.135], [4.725, 13.554, 11.985], [2.335, 13.079, 13.927], [6.856, 1.415, 0.117], [10.136, 7.222, 3.228], [0.997, 13.095, 9.478]]}}, "structure_as_vasp_had_left_it": {"cubic_cell_side_angstrom": 14.736, "positions_angstrom": {"S": [[12.03, 14.081, 1.357], [6.208, 2.159, 5.905], [6.236, 10.24, 13.412], [13.778, 14.272, 13.325], [0.827, 6.327, 1.902], [0.413, 2.516, 14.125], [5.013, 3.688, 10.383], [0.631, 7.234, 8.83], [7.417, 6.647, 9.606], [13.079, 11.435, 3.374], [6.119, 3.67, 2.49], [3.015, 3.162, 4.171], [4.269, 6.505, 8.33], [2.031, 3.662, 8.184], [6.189, 14.632, 8.641], [9.204, 10.975, 11.743], [5.432, 6.775, 0.65], [9.53, 0.142, 10.642], [9.786, 13.063, 4.232], [8.556, 3.433, 9.513], [1.634, 6.016, 5.574], [12.307, 7.956, 2.26], [4.877, 7.187, 11.827], [12.651, 5.018, 0.071], [10.144, 8.657, 9.08], [2.945, 9.047, 1.849], [11.617, 10.895, 6.538], [12.213, 12.842, 10.648], [3.637, 4.167, 13.882], [9.179, 1.171, 6.982], [8.879, 12.373, 7.921]], "Sb": [[3.718, 4.873, 6.15], [9.868, 6.24, 9.661], [11.555, 13.307, 13.05], [11.418, 2.413, 5.527], [6.469, 4.61, 8.584], [13.84, 0.037, 10.882], [4.067, 9.047, 13.262], [2.659, 11.154, 3.139], [0.209, 0.836, 6.499], [0.161, 4.943, 13.804], [7.175, 14.609, 6.358], [0.548, 8.784, 1.371], [7.714, 1.769, 11.022], [13.833, 11.551, 5.705], [4.224, 1.85, 13.068], [10.797, 10.733, 4.186], [13.252, 5.666, 2.395], [0.185, 5.176, 7.39], [5.761, 5.421, 13.366], [4.132, 5.105, 2.134], [4.999, 1.816, 3.772], [9.678, 13.651, 1.866], [10.568, 14.32, 8.313], [7.433, 9.191, 11.533], [3.037, 5.185, 9.949], [7.494, 12.85, 9.85], [11.195, 9.64, 11.274], [12.145, 1.829, 0.833]], "Te": [[2.093, 9.383, 7.416], [5.971, 10.304, 9.315], [12.178, 10.776, 14.194], [12.93, 7.966, 8.769], [4.789, 6.947, 4.285], [8.985, 2.675, 13.497], [0.699, 12.295, 1.329], [13.694, 5.015, 11.21], [4.113, 10.923, 6.22], [0.695, 8.269, 13.259], [12.305, 7.129, 6.173], [1.725, 14.21, 4.474], [11.859, 2.947, 11.247], [0.69, 10.849, 12.163], [2.935, 0.296, 9.525], [7.105, 8.38, 6.847], [12.509, 14.485, 5.549], [14.195, 3.079, 4.92], [9.256, 5.509, 1.255], [9.784, 10.891, 0.917], [6.772, 10.09, 2.664], [8.43, 7.473, 14.183], [5.132, 12.251, 2.131], [3.449, 0.495, 0.709], [0.02, 2.381, 1.892], [10.273, 2.583, 2.836], [7.014, 13.72, 13.518], [3.255, 10.371, 10.797], [0.374, 9.044, 5.254], [3.731, 13.663, 6.325], [10.794, 7.187, 12.693], [10.156, 5.369, 6.779], [1.736, 1.808, 11.55], [12.452, 2.132, 8.639], [7.724, 10.59, 5.239], [7.476, 6.185, 5.13], [4.721, 13.534, 11.978], [2.316, 13.066, 13.92], [6.841, 1.413, 0.121], [10.137, 7.223, 3.231], [0.985, 13.074, 9.479]]}}, "notes_on_the_results": {"why_null": "Values of youngs_modulus_gpa, bulk_modulus_gpa, shear_modulus_gpa and electronic_dielectric_constant that aren't known to be sound are left out."}, "run_times": ["melt and quench on a learned NEP in LAMMPS, and an anneal on PET-MAD-S 1.6, 6 runs (100 atoms): 739 to 1,071 s each on 4 vCPUs (AMD EPYC, Intel Xeon).", "r²SCAN+rVV10 relaxation in our DFT code, 6 runs (100 atoms): 64 to 264 s each on 8 vCPUs (AMD EPYC, Intel Xeon).", "r²SCAN optical spectrum and HSE06 levels in our DFT code, 6 runs (100 atoms): 102 to 127 s each on 16 vCPUs (AMD EPYC)."]}